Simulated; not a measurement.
{"formula": "Ag2CoTi2S6", "space_group": "C2/m", "property": "relaxed structure and formation energy", "method": {"name": "r²SCAN", "program": "dft", "known_error": "On compounds other than oxides and halides in our tests, it missed measured formation enthalpies by 0.06 eV per atom and volumes by 1.6% on average. Its competing phases and elements may have used any of our builds. Put on one zero, their energies agreed within 0.13 meV per atom in nine of ten, but about one magnetic run in fifty ended in another state."}, "notes": ["A learned potential took the relaxation's first steps, and DFT finished it. No distortion of lower symmetry was looked for, except any that an order of spins or orbitals brings, so the crystal may be unstable against one.", "The hull is built from a list of measured and predicted phases of these elements, in the same method. Most of those were relaxed by a learned potential and then loosely by DFT, which in a few left the potential's cell as it was.", "In our tests the cohesive energies of 22 transition metals missed by 0.4 eV per atom on average, and a compound carries its elements' errors in proportion.", "A label such as S1 counts that element's sites, in the structure's order.", "Our list of phases has no other structure of this formula, so none was compared.", "Its gap is called direct or indirect in the zone of the magnetic cell, which is twice as large as the crystal's primitive cell and folds its bands.", "r²SCAN can choose the wrong magnetic order, or give one to a crystal that really has none."], "caution": "Some of these results are doubtful; see the notes after them.", "values": {"formation_energy_eV_per_atom": -0.896, "energy_above_hull_meV_per_atom": 70, "cohesive_energy_eV_per_atom": 4.31, "band_gap_eV": 0.47, "gap_is_direct": false, "least_direct_gap_eV": 0.58, "density_g_per_cm3": 4.25, "volume_Å3_per_atom": 19.98, "magnetic_order": "antiferromagnetic", "kind_of_order_is_decided_in_this_method": true, "net_moment_μB_per_formula_unit": 0.0, "dimensions_of_bonding": 3, "is_polar": false, "nearest_neighbours_Å": {"Co–S": 2.28, "Ag–S": 2.37, "Ti–S": 2.38}, "neighbours": {"Ag": "2 S at 2.37 Å (174° apart) and 1 Ag at 3.08 Å [2 more S at 3.49 Å]", "Co": "6 S (4 at 2.28 and 2 at 2.34 Å) [CoS₆ octahedron, angles 86 to 94°]", "Ti": "6 S (2 at 2.38, 2 at 2.42 and 2 at 2.53 Å) and 1 Ti at 3.05 Å [TiS₆ octahedron, angles 76 to 100°]", "S1": "1 Co at 2.34 Å and 2 Ti at 2.38 Å", "S2": "1 Co at 2.28 Å, 1 Ag at 2.37 Å and 2 Ti at 2.42 and 2.53 Å"}, "shortest_distances_of_other_pairs_Å": {"Co–Ti": 3.31, "Ag–Co": 3.94}, "lowest_mixture_of_other_formulas": [{"formula": "AgTi4S8", "space_group": "C2/m", "share_of_atoms": 0.591, "formation_energy_eV_per_atom": -1.387, "structure_is_by_analogy": true}, {"formula": "AgCoS2", "space_group": "R-3m", "share_of_atoms": 0.364, "formation_energy_eV_per_atom": -0.405, "structure_is_from": "OQMD"}, {"formula": "Ag", "share_of_atoms": 0.045}], "energy_above_that_mixture_meV_per_atom": 70}, "structure": {"cell": {"a": 5.884, "b": 10.367, "c": 7.259, "beta": 96.84}, "sites": [["Ag", "4g", 0, 0.1488, 0], ["Co", "2c", 0, 0, 0.5], ["Ti", "4h", 0, 0.3527, 0.5], ["S", "4i", 0.3417, 0, 0.7015], ["S", "8j", 0.1252, 0.1606, 0.322]], "relaxed_in": "r²SCAN", "before_relaxation": {"source": "a calculated one from the Alexandria database", "space_group": "C2/m", "cell": {"a": 5.832, "b": 10.408, "c": 7.384, "beta": 98.26}, "sites": [["Ag", "4g", 0, 0.149, 0], ["Co", "2c", 0, 0, 0.5], ["Ti", "4h", 0, 0.3533, 0.5], ["S", "4i", 0.3502, 0, 0.7012], ["S", "8j", 0.1162, 0.1612, 0.3232]]}}, "notes_on_the_results": {"notes": ["Through its 6 S, Co shares edges with 6 Ti. Through its 6 S, Ti shares edges with 3 Co and 3 Ti. That count leaves out Ag.", "The formation energy is relative to fcc Ag, ferromagnetic fcc Co (lower in r²SCAN than its usual form), ω-Ti (lower in r²SCAN than its usual form) and orthorhombic S₈.", "Without a U, the gap in r²SCAN of a compound with moments on an open d shell can be several times too narrow."]}, "run_times": {"relaxation_and_ground_state": ["The learned potential PET-OMat, first guess at the structure, which DFT may not use (11 atoms): 13 s on 4 vCPUs (AMD EPYC).", "r²SCAN single point, 5 runs (11 atoms): from 9 s (80 k-points, light settings) to 17 s (45 k-points, spin-polarised) on 4 vCPUs (AMD EPYC), summing to 67 s.", "r²SCAN single point, 13 runs (spin-polarised): from 8 s (22 atoms, 40 k-points, light settings) to 41 s (22 atoms, 96 k-points) on 16 vCPUs (AMD EPYC), summing to 4.2 min.", "r²SCAN relaxation (11 atoms, 80 k-points, spin-polarised, 8 steps): 20 s on 16 vCPUs (AMD EPYC).", "r²SCAN single point (11 atoms, 80 k-points, spin-polarised, light settings): 84 s on 4 vCPUs (AMD EPYC).", "r²SCAN single point, 5 runs (22 atoms, spin-polarised, light settings): from 26 s (40 k-points) to 58 s (48 k-points) on 16 vCPUs (AMD EPYC), summing to 3.4 min.", "r²SCAN single point with band energies, 3 runs (22 atoms, 96 k-points, spin-polarised): from 42 s (bands at 15 k-points) to 2.2 min (bands at 185 k-points) on 16 vCPUs (AMD EPYC), summing to 4.1 min.", "Together these used 3.4 vCPU-hours."]}}